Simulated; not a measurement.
{"formula": "TiCo6Ge6", "space_group": "P6/mmm", "property": "Raman spectrum", "method": {"name": "harmonic modes at Γ, from force constants by displacements in r²SCAN", "program": "The DFT code, with our own scripts for the modes and their symmetries", "known_error": "In our tests on 8 metals, half of 23 measured Raman lines were met within 2.1%, but three were 13 to 15% off; none of those crystals had an imaginary mode at Γ."}, "notes": ["Only a few kinds of bond are examined in naming a mode's motion, so it may also stretch others.", "The lines' areas aren't calculated.", "Scattering by magnons is left out.", "The k-points can move a metal's low modes far: in our tests a denser mesh raised one by half in one metal, and made a large imaginary one real in another.", "The remaining notes are on the crystal's structure and ground state.", "r²SCAN puts the magnetic metals Cr, Fe and Co too low in energy beside many of their compounds, so one that has been made can seem unstable, most of all where that element is among its competing phases.", "r²SCAN can give a metal moments that are too large, or that the real one lacks, and can choose the wrong order."], "caution": "Some of these results are doubtful; see the notes after them.", "structure": {"cell": {"a": 4.973, "c": 7.639}, "sites": [["Ti", "1a", 0, 0, 0], ["Co", "6i", 0.5, 0, 0.2489], ["Ge", "2c", "1/3", "2/3", 0], ["Ge", "2d", "1/3", "2/3", 0.5], ["Ge", "2e", 0, 0, 0.335]], "relaxed_in": "r²SCAN", "starting_structure": "a calculated one from the Materials Project"}, "values": {"lines_allowed_by_symmetry": 8, "strongest_line_cm-1": null, "strongest_line_percent_of_area": null, "strongest_line_efficiency_1e-9_per_cm_per_sr": null, "total_efficiency_1e-9_per_cm_per_sr": null, "lines": [{"frequency_cm-1": 114, "symmetry": "E2g", "kinetic_energy_and_motion": "Ge 52%, Co 48%; stretches Ge–Ge"}, {"frequency_cm-1": 117, "symmetry": "E1g", "kinetic_energy_and_motion": "Co 62%, Ge 38%"}, {"frequency_cm-1": 158, "symmetry": "E1g", "kinetic_energy_and_motion": "Ge 62%, Co 38%; stretches Co–Ge"}, {"frequency_cm-1": 197, "symmetry": "E2g", "kinetic_energy_and_motion": "Ge 99%; stretches Ge–Ge"}, {"frequency_cm-1": 236, "symmetry": "A1g", "kinetic_energy_and_motion": "Co 81%, Ge 19%"}, {"frequency_cm-1": 245, "symmetry": "E2g", "kinetic_energy_and_motion": "Co 51%, Ge 49%; stretches Co–Ge"}, {"frequency_cm-1": 272, "symmetry": "A1g", "kinetic_energy_and_motion": "Ge 81%, Co 19%; stretches Ge–Ge and Co–Ge"}, {"frequency_cm-1": 284, "symmetry": "E1g", "kinetic_energy_and_motion": "Co 100%"}], "optical_modes_by_where_symmetry_allows_them": {"Raman": "2A1g + 3E1g + 3E2g", "infrared": "4A2u + 5E1u", "neither Raman nor infrared": "3B1g + B1u + B2g + B2u + E2u"}}, "ground_state": {"method": "r²SCAN", "program": "dft", "energy_above_hull_meV_per_atom": 76, "magnetic_order": "antiferromagnetic", "kind_of_order_is_decided_in_this_method": false}, "notes_on_the_results": {"notes": ["In r²SCAN the crystal has no gap, so any laser would be in resonance.", "An imaginary frequency means that in r²SCAN the crystal would distort along that vibration. Moving the atoms along the vibration at 91i cm⁻¹ would lower the space group to P-31m.", "An imaginary mode, B2g at 91i cm⁻¹, isn't Raman-active, and so isn't among the lines.", "Its harmonic spectrum, by frozen waves, has a mode of 89i cm⁻¹ at Γ, so the crystal may distort at 0 K, and all of this is for the undistorted structure. r²SCAN can invent an imaginary mode in a magnetic metal: in our test it gave a stable ferromagnet (hcp Co) a large one, in two programs.", "The remaining notes are on the crystal's structure and ground state.", "The magnetic order is undecided, since the lowest states are too close to rank with confidence."]}, "run_times": {"this_property": ["r²SCAN finite-difference Γ-point phonons with their ground state (26 atoms, 400 k-points, spin-polarised): 2.0 h on 16 vCPUs (AMD EPYC)."]}}